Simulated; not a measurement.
{"formula": "CsRb2CaCl5", "space_group": "Immm", "property": "Bader charges", "method": {"name": "r²SCAN+rVV10, with Bader's analysis of the density", "program": "our DFT code", "known_error": "In our tests on over 100 crystals, our DFT code's and VASP's mean charges of an element differed by 0.01 e in the median, and by about 0.3 e at most, in perchlorates, where our DFT code's match a calculation with all the electrons."}, "notes": ["A Bader charge is not an oxidation state: in a salt it's usually smaller, and in an alloy it also counts how the atoms share the space.", "Our own script averages the atoms' charges, and gives any maximum of the density on a bond between two like atoms of a non-metal or metalloid to those atoms.", "The remaining notes are on the crystal's structure and ground state.", "The gap of a halide in r²SCAN+rVV10 is typically 25 to 35% too narrow, by our tests."], "values": {"mean_charges_e": {"Cs": 0.89, "Rb": 0.86, "Ca": 1.57, "Cl": -0.84}, "mean_basin_volumes_Å3": {"Cs": 40.9, "Rb": 28.3, "Ca": 12.5, "Cl": 36.0}}, "structure": {"cell": {"a": 5.22, "b": 7.587, "c": 15.527}, "sites": [["Cs", "2a", 0, 0, 0], ["Rb", "4j", 0.5, 0, 0.2922], ["Ca", "2c", 0.5, 0.5, 0], ["Cl", "2d", 0.5, 0, 0.5], ["Cl", "8l", 0, 0.2464, 0.3728]], "relaxed_in": "r²SCAN+rVV10", "starting_structure": "a calculated one from the Alexandria database"}, "ground_state": {"method": "r²SCAN+rVV10", "program": "our DFT code", "energy_above_hull_meV_per_atom": 24, "magnetic_order": "none"}, "notes_on_the_results": {"notes": ["The basins leave out 6% of the cell, where the density is under 0.001 electrons per bohr³."]}, "run_times": {"this_property": ["Our DFT code, r²SCAN+rVV10 single point with Bader charges (9 atoms, 135 k-points): 27 s on 4 vCPUs (Intel Xeon)."]}}